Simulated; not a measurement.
{"formula": "Cs2CdF4", "space_group": "I4/mmm", "property": "spin–orbit splittings at the band edges", "method": {"name": "r²SCAN with spin–orbit coupling", "program": "dft", "known_error": "In our tests on 11 semiconductors with no atom heavier than tellurium, r²SCAN's split-off energies were typically 5% under the measured ones (in Carrier and Wei, arXiv:cond-mat/0403409), while its gaps are usually too narrow, and its spin splittings have had only one test against measurement (Sakano et al., arXiv:1205.3005)."}, "notes": ["The bands, and so the gap, were made self-consistent with spin–orbit coupling, with no atom moved.", "The crystal has an inversion, which with time reversal keeps every level twofold, so no band's spins are split.", "Coordinates of k are in the reciprocal axes of the conventional cell.", "The remaining notes are on the crystal's structure and ground state.", "The gap of a halide in r²SCAN is typically 25 to 35% too narrow, by our tests."], "structure": {"cell": {"a": 4.484, "c": 14.705}, "sites": [["Cs", "4e", 0, 0, 0.353], ["Cd", "2a", 0, 0, 0], ["F", "4c", 0, 0.5, 0], ["F", "4e", 0, 0, 0.1504]], "relaxed_in": "r²SCAN", "starting_structure": "a calculated one, made by putting other elements into a structure from the Materials Project or the Crystallography Open Database and relaxing it with the learned potential PET-OMat"}, "values": {"r²SCAN_gap_without_the_coupling_eV": 4.88, "r²SCAN_gap_with_the_coupling_eV": 4.88, "valence_top_at": "zone-boundary point k = (0.5, 0.5, 0)", "conduction_bottom_at": "Γ", "valence_spin_splitting_meV": 0, "valence_spin_splitting_coefficient_α_eV_Å": 0, "conduction_spin_splitting_meV": 0, "conduction_spin_splitting_coefficient_α_eV_Å": 0}, "ground_state": {"method": "r²SCAN", "program": "dft", "energy_above_hull_meV_per_atom": 0, "magnetic_order": "none"}, "notes_on_the_results": {"notes": ["Without the coupling, neither edge is a threefold level that lies clear of the other bands, so no split-off energy is given."]}, "run_times": {"this_property": ["r²SCAN+SOC single point with band energies (7 atoms, 75 k-points, with a search for the band edges over many further k-points): 8 s on 16 vCPUs (Intel Xeon)."]}}